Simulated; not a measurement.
{"formula": "MnRu5", "space_group": "P-62m", "property": "orbital make-up of the electronic states", "method": {"name": "r²SCAN, with Löwdin's projections of the states", "program": "our DFT code", "known_error": "In our tests on 61 crystals, our DFT code and VASP agreed within 0.05 eV on a centre and 1 point on a share nine times in ten, but another choice of orbitals often changes a share by 10 to 60% of itself, and typically moves a centre by 0.1 eV, or by 0.3 for an early metal's d and 0.7 for a metal's p."}, "notes": ["Our DFT code projects the states on free atoms' orbitals, made orthogonal by Löwdin's method, and our own script averages over energy, so counts and shares are approximate.", "A shell's centre is the mean energy of the middle 80% of its filled states, over all its element's atoms, and its marks are the means around their 10% and 90% points. Its count includes its share of the bonds, so a formally empty shell has one too.", "Energies are from the Fermi level, and states are counted down to −12 eV. A shell may have gaps between its marks, so its centre is a mean and needn't be a level. Weight in a distant band can pull a mark far out, and the centre too.", "Densities of states are of both spins, and are converged to about 5%, except beside narrow peaks and in dips. Those at the Fermi level are averaged over about 0.1 eV, so beside a steep edge they take in its tail.", "The rest of the states lies in shells that aren't named, such as most elements' outer s, or in no orbital, as between the atoms. Most metals' empty p shells aren't projected on, so their neighbours' counts and shares take in part of that weight.", "The remaining notes are on the crystal's structure and ground state.", "A non-collinear magnetic order, of which none was calculated, may be lower.", "r²SCAN can give a metal moments that are too large, or that the real one lacks, and can choose the wrong order."], "caution": "The crystal's structure or ground state is in some doubt; see the notes after the results.", "structure": {"cell": {"a": 4.657, "c": 4.282}, "sites": [["Mn", "1a", 0, 0, 0], ["Ru", "2c", "1/3", "2/3", 0], ["Ru", "3g", 0.3329, 0, 0.5]], "relaxed_in": "r²SCAN", "starting_structure": "a calculated one from the Alexandria database"}, "values": {"filled_shells": {"Mn 3d": {"electrons_per_atom": 5.6, "centre_eV": -2.64, "lower_mark_eV": -4.9, "upper_mark_eV": -0.7}, "Ru 4d": {"electrons_per_atom": 7.2, "centre_eV": -3.14, "lower_mark_eV": -5.5, "upper_mark_eV": -0.8}}, "states_at_the_fermi_level_per_eV_per_atom": 0.69, "mean_states_per_eV_per_atom_in_ranges_from_the_fermi_level": {"−1.5 to 0 eV": 1.07, "−0.3 to 0 eV": 0.84, "0 to 0.3 eV": 0.7, "0 to 1.5 eV": 1.04}, "shares_at_the_fermi_level_percent": {"Ru 4d": 79, "Mn 3d": 12, "the rest": 9}, "states_at_the_fermi_level_per_eV_per_atom_of_its_element": {"Mn 3d": 0.48, "Ru 4d": 0.66}}, "ground_state": {"method": "r²SCAN", "program": "our DFT code", "energy_above_hull_meV_per_atom": 46, "magnetic_order": "antiferromagnetic"}, "notes_on_the_results": {"notes": ["Within 1.5 eV of the Fermi level the density of states, per eV and atom and averaged over about 0.1 eV, is highest (1.56) at +1.30 eV. Within 1.5 eV of the Fermi level it is lowest (0.66) at +0.10 eV.", "The remaining notes are on the crystal's structure and ground state.", "In its magnetic order, a distortion shifts atoms by up to 0.01 Å, which is averaged out in the structure that is given."]}, "run_times": {"this_property": ["Our DFT code, r²SCAN single point with density of states (12 atoms, 320 k-points, 1,680-point k-mesh for the density of states, spin-polarised): 93 s on 16 vCPUs (AMD EPYC)."]}}